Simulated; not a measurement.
{"formula": "Al2O3", "space_group": "Pbcn", "property": "elastic stiffness", "method": {"name": "r²SCAN, from the stresses under strains of about 1% with the atoms relaxed, at 0 K", "program": "dft", "known_error": "In our tests of r²SCAN on semiconductors and insulators without moments, the bulk modulus was typically 6% from the measured one (167 crystals), and the shear modulus 4%, mostly too high (57)."}, "notes": ["The constants are the independent ones, in Voigt's notation, with x along a and y in the plane of a and b.", "The first three moduli are a polycrystal's, as Hill's means of Reuss's and Voigt's bounds, and they give the sound speeds and the Debye temperature. The hydrostatic bulk modulus is a single crystal's, in the limit of zero pressure. The minimum conductivity is Cahill's estimate of what vibrations alone would carry in the same solid fully disordered, at high temperature, and isn't the crystal's.", "An elastically stable crystal can still have unstable vibrations.", "The remaining notes are on the crystal's structure and ground state.", "The gap in r²SCAN is typically 20 to 30% too narrow, by our tests."], "structure": {"cell": {"a": 7.018, "b": 4.798, "c": 4.939}, "sites": [["Al", "8d", 0.1093, 0.2479, 0.031], ["O", "4c", 0, 0.9501, 0.25], ["O", "8d", 0.1541, 0.393, 0.3981]], "relaxed_in": "r²SCAN", "starting_structure": "a calculated one from the Materials Project"}, "values": {"bulk_modulus_GPa": 256, "shear_modulus_GPa": 164, "young_modulus_GPa": 406, "poisson_ratio": 0.24, "elastically_stable": true, "elastic_constants_GPa": {"C11": 441, "C12": 164, "C13": 159, "C22": 516, "C23": 97.8, "C33": 507, "C44": 138, "C55": 161, "C66": 185}, "density_g_per_cm3": 4.07, "hydrostatic_bulk_modulus_GPa": 256, "bulk_modulus_bounds_GPa": [256, 256], "shear_modulus_bounds_GPa": [162, 166], "universal_anisotropy_index": 0.12, "bulk_over_shear_modulus": 1.56, "young_moduli_along_x_y_z_GPa": [355, 452, 446], "linear_compressibilities_along_x_y_z_per_TPa": [1.32, 1.27, 1.31], "longitudinal_sound_speed_km_per_s": 10.8, "transverse_sound_speed_km_per_s": 6.35, "mean_sound_speed_km_per_s": 7.04, "debye_temperature_K": 1035, "minimum_lattice_thermal_conductivity_W_per_m_K": 3.2}, "measured": ["Measured on Al2O3 (α, R-3c): Debye temperature 1050 K (approximate value).", "Measured on Al2O3 (α, R-3c): Debye temperature 1045 K (calorimetric, from low-temperature specific heat).", "Measured on Al2O3 (phase not stated): Debye temperature 1042 K (298 K, from elastic constants).", "Measured on Al2O3 (phase not stated): Poisson's ratio 0.233 (polycrystal, 298 K).", "Measured on Al2O3 (phase not stated): Poisson's ratio 0.22 (ceramic, 99% Al2O3).", "Measured on Al2O3 (hexagonal, R-3c): Poisson's ratio 0.27 (single crystal).", "Measured on Al2O3 (phase not stated): Young's modulus 380 GPa (fiber).", "Measured on Al2O3 (phase not stated): Young's modulus 400 GPa (platelets).", "Measured on Al2O3 (phase not stated): Young's modulus 400 GPa (bulk value).", "Measured on Al2O3 (R-3c): bulk modulus 252 GPa (300 K, isothermal, isotropic average from single-crystal moduli).", "Measured on Al2O3 (trigonal, R-3c): bulk modulus 251 GPa (polycrystal, 293 K).", "Measured on Al2O3 (R-3c): bulk modulus 239 GPa (powder, X-ray diffraction under hydrostatic compression).", "Measured on Al2O3 (hexagonal, R-3c): density 4 g/cm³.", "Measured on Al2O3 (phase not stated): density 3.95 g/cm³.", "Measured on Al2O3 (corundum, R-3c): density 4 g/cm³ (ruby).", "Measured on Al2O3 (phase not stated): longitudinal speed of sound 11.1 km/s.", "Measured on Al2O3 (corundum, R-3c): longitudinal speed of sound 10.83 km/s (298 K, isotropic average from elastic moduli).", "Measured on Al2O3 (corundum, R-3c): longitudinal speed of sound 10.52 km/s (ceramic).", "Measured on Al2O3 (R-3c): shear modulus 160 GPa (ceramic, density 3.9 g/cm3).", "Measured on Al2O3 (α, R-3c): shear modulus 150 GPa (long fibre, about 10 um diameter).", "Measured on Al2O3 (phase not stated): shear modulus 162 GPa (ceramic, high purity).", "Measured on Al2O3 (phase not stated): transverse speed of sound 6.36 km/s (293 K).", "Measured on Al2O3 (α-corundum structure, R-3c): transverse speed of sound 6.37 km/s (polycrystal, bulk density 3.972 g/cm3).", "Measured on Al2O3 (corundum, R-3c): transverse speed of sound 6.37 km/s."], "ground_state": {"method": "r²SCAN", "program": "dft", "energy_above_hull_meV_per_atom": 101, "magnetic_order": "none"}, "notes_on_the_results": {"notes": ["The remaining notes are on the crystal's structure and ground state.", "The crystal lies 101 meV per atom above another structure of this formula, a measured one (COD 2300448) in space group R-3c."]}, "run_times": {"this_property": ["r²SCAN relaxation in a fixed cell for the elastic constants, 2 runs (20 atoms, 96 k-points, 4 steps): 19 to 29 s each on 4 vCPUs (Intel Xeon 6975P-C).", "r²SCAN relaxation in a fixed cell for the elastic constants, 3 runs (20 atoms, 96 k-points, 4 steps): 8 to 12 s each on 16 vCPUs, summing to 30 s.", "r²SCAN relaxation in a fixed cell for the elastic constants (20 atoms, 96 k-points, 4 steps): 3 s on one H100 GPU.", "Together these used 11 vCPU-minutes and 3 s of an H100."]}}